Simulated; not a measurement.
{"formula": "TiS3", "space_group": "P2_1/m", "property": "the gap and the moments in a hybrid functional", "method": {"name": "a hybrid functional, starting from the crystal as relaxed in r²SCAN+rVV10", "program": "dft", "settings": {"hybrid": "r2SCAN0"}, "run_in": "r²SCAN0", "as_run": ["The DFT code calculated the crystal as relaxed in r²SCAN+rVV10, with no atom moved, in r²SCAN0, which has 25% exact exchange at every range, with the rest of exchange and correlation from r²SCAN."], "in_general": "Bands and any moments are made self-consistent in the hybrid from the ground state's magnetic order, with atoms held and without spin–orbit coupling. The less a crystal screens, the more exact exchange it needs. In our tests against 125 nonmagnetic solids' measured gaps, HSE06 was mostly nearer where PBE0 gave under 5 eV, which averaged 0.5 too wide. PBE0 was nearer above. Beyond 6.5 eV both fell short. The DFT code gives the levels and the moments, and our own scripts find the band edges among them."}, "notes": ["The DFT code calculated the crystal as relaxed in r²SCAN+rVV10, with no atom moved, in r²SCAN0, which has 25% exact exchange at every range, with the rest of exchange and correlation from r²SCAN."], "values": {"band_gap_by_r²SCAN0_in_eV": 1.98}, "structure": {"cell": {"a": 4.996, "b": 3.402, "c": 8.818, "beta": 97.44}, "sites": [["Ti", "2e", 0.2155, 0.25, 0.3476], ["S", "2e", 0.0293, 0.25, 0.822], ["S", "2e", 0.6227, 0.25, 0.8254], ["S", "2e", 0.7381, 0.25, 0.4498]], "relaxed_in": "r²SCAN+rVV10", "starting_structure": "a measured one from the Crystallography Open Database"}, "notes_on_the_results": {"notes": ["Band gap (r²SCAN0): 1.98 eV, indirect, from Γ to the zone-boundary point k = (0, 0, 0.5). The least direct gap is 2.00 eV, at the zone-boundary point k = (0, 0, 0.5). r²SCAN+rVV10's own gap is 0.48 eV, and its least direct gap is 0.51 eV. Here k is in the reciprocal axes of the conventional cell."]}, "run_times": {"this_calculation": ["r²SCAN0 single point (8 atoms, 120 k-points): 43 s on 16 vCPUs (AMD EPYC).", "r²SCAN0 single point with band energies (8 atoms, 120 k-points, bands at 2 k-points): 58 s on 16 vCPUs (Intel Xeon).", "Together these used 27 vCPU-minutes."]}}